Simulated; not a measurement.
{"title": "HBr breaking the Ge–Ge back bond of (*Ge)₂GeBr₂, on Ge(111), with one H on each top Ge atom (after 1 HBr)", "sort": "cleavage of a back bond", "process": "chemical etching, by neutral molecules or atoms in a vacuum, with no ions, light or solvent", "equation": "(*Ge)₂GeBr₂ + HBr(g) → (*Ge)GeBr₃ + *GeH", "notation": "A star marks an atom that is bound to the rest of the solid, a dot a dangling bond, and (g) one molecule or atom in the gas.", "surface": "Ge(111), with one H on each top Ge atom. On the reacting Ge atom, Br took the place of H. The surface had already been through (*Ge)₃GeBr + HBr(g) → (*Ge)₂GeBr₂ + *GeH. Each earlier step gave the lowest such product that a search found, whatever its barrier.", "molecules": ["HBr, hydrogen bromide"], "series": [{"series": "A molecule breaks one of a surface atom's bonds (the proton's relay: none; the surface: Ge(111), with one H on each top Ge atom; the site: 1; the bond: to *Ge (a back bond); the atom's end groups: Br₂; the atom's bonds to the solid: 2; the earlier steps: 1 × HBr)", "what_changes": "the etchant", "here": "HBr"}, {"series": "A molecule breaks one of a surface atom's bonds (the etchant: HBr; the proton's relay: none; the atom's end groups: Br₂; the atom's bonds to the solid: 2; the earlier steps: 1 × HBr; the kind of bond: one to the solid)", "what_changes": "the surface and its site, and where an atom has unlike bonds the one that breaks", "here": "Ge(111), with one H on each top Ge atom; site 1; (*Ge)₂GeBr₂; bond to *Ge (a back bond)"}, {"series": "A molecule breaks one of a surface atom's bonds (the etchant: HBr; the proton's relay: none; the surface: Ge(111), with one H on each top Ge atom; the site: 1; the atom's end groups at first: Br; the kind of bond: one to the solid; the earlier steps' gas: HBr)", "what_changes": "the number of earlier steps on that atom", "here": "1, (*Ge)₂GeBr₂, bond to *Ge (a back bond)"}, {"series": "A molecule breaks one of a surface atom's bonds (the etchant: HX; the proton's relay: none; the surface: Ge(111), with one H on each top Ge atom; the site: 1; the bond: to *Ge (a back bond); the atom's end groups: X₂; the atom's bonds to the solid: 2; the earlier steps: 1 × HX)", "what_changes": "the halogen X", "here": "Br"}], "method": {"slab": "The slab was cut from the bulk crystal, with 3 bilayers and an H-capped back. The lowest bilayer and its H are held. For this record DFT relaxed all but the 27 held atoms of the slab's 74 (Ge₅₄H₁₈Br₂), in a periodic cell of 12.00 by 12.00 Å at 120° (1.25 nm²) that is 27.5 Å high. The cell's sides and the held atoms' places were set beforehand, with our DFT code, another plane-wave PAW code.", "dft": "Plane-wave PAW DFT in VASP 6.6.1, with a cutoff of 500 eV, a 2×2 mesh of k-points shifted from Γ by 0.5 and 0.5 of a step, Gaussian smearing of 0.01 eV and a dipole correction. Each gas is one molecule in a box, at the same cutoff. The PAW datasets are VASP's Br_GW, Ge_GW, Ge_d and H_GW, whose projectors are applied in real space on slabs. Of an element's two, the one with the d shell as valence is for its atoms in the bonds that the search named, those that leave, those bound to N, O or F before the step, and a gas's. Structures were converged on r²SCAN+rVV10's own forces, to 0.03 eV/Å unless a doubt says otherwise, by our optimiser, in which a learned potential only chooses the next point. Each energy is then a single point from a fresh start, with its total moment held at a whole number. Where a closed shell on a slab had orbitals that polarise easily, or a narrow gap, a start with opposed moments was tried too, and a triplet if that won, if the gap was narrow or, in r²SCAN+rVV10, if one atom had filled and empty levels close together. A molecule with a small gap was tried at other total moments. Other methods began from r²SCAN+rVV10's moments, and on a slab kept an open shell's total. The lowest state is given, and that search can miss a lower one. The values in HSE06-D3(BJ), rev-vdW-DF2 and RPBE are such single points on r²SCAN+rVV10's structures, and not those methods' own minima or saddles. RPBE has no dispersion term, so can put a state that dispersion binds, as it does a large adsorbed molecule, far too high. Short launches in RPBE start each run, seed its spins, and print the charges of r²SCAN+rVV10's orbitals, which they then hold still. Their energies and forces, of which VASP can warn, aren't used. HSE06's exact exchange is on VASP's coarser grid (PRECFOCK = Fast), which by an estimate puts about 1% of such cases off by 0.02 to 0.05 eV, or over 10% of a small value.", "search": "Paths were searched with the potential PET-MAD (PET-MAD-S 1.6, learned from r²SCAN without spin), with D3(BJ) added. From 2 choices of reacting atoms it relaxed 96 poses with the bonds half made, tried to climb from 3 of them to saddles, and drove the bonds from 26 other starts, and found 1 path. 3 of the lowest paths were then tried in DFT. The record gives one that runs downhill from the gas if there is one, and otherwise the lowest, preferring those without side reactions. Each saddle has a negative curvature in DFT, and was followed down on both sides. A lower path, or another reaction altogether, may exist. Any barrier between the gas and the path's start wasn't searched for in DFT. Beside those counts, a second search from 22 new starts, with another learned potential, offered DFT two further paths. The path that is given came from it. The lowest product was also sought by a second search, from new starts.", "clusters": "A value “on a cluster” is the slab's in HSE06-D3(BJ), plus the named method's less HSE06-D3(BJ)'s on H13Br3Ge6, which is cut from each structure around the reacting atoms, with H on its 10 cut bonds. A gas is its own cluster. Those runs are PySCF's, all-electron and scalar-relativistic (X2C), with density fitting and no counterpoise correction. The functionals are in x2c-TZVPPall with added diffuse functions, and the VV10 and rVV10 terms are evaluated on densities that were converged without them. Whatever the cluster leaves out, such as most of a molecule's binding by dispersion, stays the hybrid's. As a test of the cut, the change from r²SCAN+rVV10 to HSE06-D3(BJ) in the barrier differs by 0.02 eV between cluster and slab, or 1% of that value. In six steps of deposition, ωB97M-V's values on a cluster lay a mean 0.07 eV (6%) from its values on the whole slab in our DFT code, mostly binding more, and 0.19 eV (25%) for one adsorption.", "zero_point_terms": "They are harmonic, from the vibrations of 12 atoms at and around the reacting bonds, with all the others held. DFT's are from central differences of 0.03 Å, which soften the turning of an X–H, so that a free H₂'s or HF's reads up to about 200i cm⁻¹. "}, "known_errors": ["Where 17 saddles from the same search were set against experiments, mostly for small molecules on silicon and metals, r²SCAN+rVV10's energy from the gas was off by 0.38 eV on average (70% of their mean size), and too low in 16. Against seven measured activation energies of eliminations from silanes, halodisilanes and germanes in the gas, r²SCAN+rVV10 with zero-point terms was off by 0.18 eV on average (8%), and missed our mark on the changes between like reactions (0.28 eV off, or about 100% of their mean size). On those molecules ωB97M-V (7%) and CCSD(T) (5%) met our marks. The highest step of one atom's removal didn't predict the measured activation energies of eight whole etches of Si and SiO₂, and missed our mark. Three of those, all by halogens or their atoms, had a stage for which no path to a stable product was found, and the other five were off by 0.8 eV on average (about 80%). These checks, and any counts of repeated searches, are from calculations in our DFT code, another code. The quickest 26 of 28 steps that were searched afresh in both codes had the same sort of outcome, though in one a search found only a part of the path. Their r²SCAN+rVV10 barriers and other energies differed by a mean 0.018 eV (under 2%), and by at most 0.05 eV but for two reaction energies (0.13 and 0.28 eV), whose searches probably found different products. The other 2 weren't compared.", "In a random 44 steps with a whole barrier, a harder search from another seed moved that by a mean 0.04 eV (3%), and lowered no highest saddle by over 0.05 eV, but in two it found only a barrier 0.3 or 0.5 eV (5 or 48%) higher. Of eight with a partial or stray path, it lowered one by 1.05 eV (75% of those barriers' mean). Of 11 with no barrier, it gave a saddle in one. ", "Energies are electronic ones, extrapolated to no smearing, with no zero-point, thermal or entropy terms and no spin–orbit coupling. They hold for this slab and coverage, and the slab's size wasn't varied for this case.", "A surface that earlier steps prepared may not be in its lowest form. "], "reacting_bonds": {"mechanism_searched": "The reacting Ge atom gains Br, and the Ge atom from which it parts gains H.", "site_and_mechanism": "directly", "bonds_to_form": ["Ge46–Br75", "Ge37–H76"], "bonds_to_break": ["Br75–H76", "Ge46–Ge37"]}, "outcome": "One saddle was found on the path.", "values": [{"quantity": "barrier", "definition": "The energy of the saddle less that of the path's start.", "eV": {"r²SCAN+rVV10": 1.68, "HSE06-D3(BJ)": 1.84, "rev-vdW-DF2": 1.52, "RPBE": 1.85, "ωB97M-V on a cluster": 2.06}, "agreement": "The slab's 3 methods with dispersion span 0.32 eV, or 19% of r²SCAN+rVV10's value.", "zero_point_term_to_add_eV": {"r²SCAN+rVV10": -0.08}}, {"quantity": "saddle's energy from the gas", "definition": "The energy of the saddle less that of the reactants apart. It's negative where the saddle lies below the gas's level.", "eV": {"r²SCAN+rVV10": 1.41, "HSE06-D3(BJ)": 1.51, "rev-vdW-DF2": 1.24, "RPBE": 1.87, "ωB97M-V on a cluster": 1.8}, "agreement": "The slab's 3 methods with dispersion agree on the sign, and span 0.27 eV, or 19% of r²SCAN+rVV10's value. RPBE, without dispersion, has the same sign as r²SCAN+rVV10.", "zero_point_term_to_add_eV": {"r²SCAN+rVV10": -0.05}}, {"quantity": "reverse barrier", "definition": "The energy of the saddle less that of the path's end.", "eV": {"r²SCAN+rVV10": 1.54, "HSE06-D3(BJ)": 1.61, "rev-vdW-DF2": 1.4, "RPBE": 1.67, "ωB97M-V on a cluster": 1.91}, "agreement": "The slab's 3 methods with dispersion span 0.21 eV, or 14% of r²SCAN+rVV10's value.", "zero_point_term_to_add_eV": {"r²SCAN+rVV10": -0.1}}, {"quantity": "adsorption energy", "definition": "The energy of the path's start less that of the reactants apart. It's negative where the gas binds, before it reacts. Only places near the reacting sites were searched.", "eV": {"r²SCAN+rVV10": -0.27, "HSE06-D3(BJ)": -0.33, "rev-vdW-DF2": -0.28, "RPBE": 0.02, "ωB97M-V on a cluster": -0.26}, "agreement": "The slab's 3 methods with dispersion agree on the sign, and span 0.06 eV, or 22% of r²SCAN+rVV10's value.", "zero_point_term_to_add_eV": {"r²SCAN+rVV10": 0.03}}, {"quantity": "reaction energy", "definition": "The energy of the path's end less that of the reactants apart. It's negative where the step releases energy. The product is the minimum in which this path ends, and may not be the lowest.", "eV": {"r²SCAN+rVV10": -0.13, "HSE06-D3(BJ)": -0.1, "rev-vdW-DF2": -0.16, "RPBE": 0.2, "ωB97M-V on a cluster": -0.12}, "agreement": "The slab's 3 methods with dispersion agree on the sign, and span 0.06 eV, or 46% of r²SCAN+rVV10's value. RPBE, without dispersion, has the opposite sign to r²SCAN+rVV10.", "zero_point_term_to_add_eV": {"r²SCAN+rVV10": 0.05}}], "rate_constants": {"about": "log₁₀ of rates in s⁻¹ over one saddle at one site, by harmonic transition-state theory. Each takes its method's energies, and r²SCAN+rVV10's quantum vibrations of the atoms that the zero-point terms cover, with those under 50 cm⁻¹ raised to that. The spread is that of the methods with dispersion. It isn't the whole error, since tunnelling, other paths, anharmonic motion and the other atoms' entropy are left out. None is given where a barrier is too low for the theory, or from a molecule that the method binds by under 3kT. They haven't been checked against measurements, and aren't rates of growth or etching.", "tables": [{"of": "From the gas over the saddle. It's for a free site and an ideal gas at 1 Torr, and holds while adsorbed molecules mostly desorb again. None is given where they would mostly fill the site.", "rates": [{"celsius": 25, "log10_per_second": {"r²SCAN+rVV10": -20.0, "HSE06-D3(BJ)": -21.7, "rev-vdW-DF2": -17.2, "RPBE": -27.9, "ωB97M-V on a cluster": -26.6}, "spread_in_decades": 9.4}, {"celsius": 250, "log10_per_second": {"r²SCAN+rVV10": -10.0, "HSE06-D3(BJ)": -10.9, "rev-vdW-DF2": -8.4, "RPBE": -14.5, "ωB97M-V on a cluster": -13.7}, "spread_in_decades": 5.3}, {"celsius": 600, "log10_per_second": {"r²SCAN+rVV10": -4.5, "HSE06-D3(BJ)": -5.1, "rev-vdW-DF2": -3.5, "RPBE": -7.2, "ωB97M-V on a cluster": -6.7}, "spread_in_decades": 3.2}]}, {"of": "From the path's start over the saddle. The molecule can desorb instead, so this doesn't rank gases by how readily they react.", "rates": [{"celsius": 25, "log10_per_second": {"r²SCAN+rVV10": -14.3, "HSE06-D3(BJ)": -17.1, "rev-vdW-DF2": -11.7, "RPBE": null, "ωB97M-V on a cluster": -20.8}, "spread_in_decades": 9.1}, {"celsius": 250, "log10_per_second": {"r²SCAN+rVV10": -2.6, "HSE06-D3(BJ)": -4.3, "rev-vdW-DF2": -1.2, "RPBE": null, "ωB97M-V on a cluster": -6.4}, "spread_in_decades": 5.2}, {"celsius": 600, "log10_per_second": {"r²SCAN+rVV10": 3.6, "HSE06-D3(BJ)": 2.6, "rev-vdW-DF2": 4.5, "RPBE": null, "ωB97M-V on a cluster": 1.4}, "spread_in_decades": 3.1}]}, {"of": "Backwards from the path's end over the saddle.", "rates": [{"celsius": 25, "log10_per_second": {"r²SCAN+rVV10": -11.4, "HSE06-D3(BJ)": -12.6, "rev-vdW-DF2": -9.2, "RPBE": -13.7, "ωB97M-V on a cluster": -17.8}, "spread_in_decades": 8.6}, {"celsius": 250, "log10_per_second": {"r²SCAN+rVV10": -0.8, "HSE06-D3(BJ)": -1.4, "rev-vdW-DF2": 0.5, "RPBE": -2.1, "ωB97M-V on a cluster": -4.4}, "spread_in_decades": 4.9}, {"celsius": 600, "log10_per_second": {"r²SCAN+rVV10": 5.0, "HSE06-D3(BJ)": 4.6, "rev-vdW-DF2": 5.7, "RPBE": 4.2, "ωB97M-V on a cluster": 2.8}, "spread_in_decades": 2.9}]}]}, "notes": ["A separate search over sites and conformers found no product of this equation alone that lies more than 0.05 eV below this path's."], "states": {"about": "All of these are r²SCAN+rVV10's, unless a key names another method. An atom's number is its place in the cell, and a bonded neighbour is any atom within about 1.3 times the sum of the covalent radii, which at a saddle can be a mere contact. Energies count from the surface before the step, with any arriving gas far away. An imaginary wavenumber is from DFT's curvature along a direction that the optimiser's model gave, so its size is roughly a lower limit. Stiff vibrations are the harmonic ones above 1300 cm⁻¹, of the atoms around the reacting bonds alone. A slab's gap and edges are those of the whole thin slab at its k-points, surface states and underside included, so they aren't the material's own. Those points omit Γ, so they can overstate even the slab's gap, and serve only to compare states. Where a molecule has no bound empty level, its LUMO is a state of its box. The dipole is the whole cell's, and is positive where its positive end is on top. Bader's charges are left out where their basins were doubtful, and on a slab with covalent bonds between like atoms, where their signs can mislead. Hirshfeld's are on another scale, and are usually several times smaller. ", "in_order": [{"state": "the surface before the step", "is": "a minimum", "lengths_Å": {"Ge46–Ge37": 2.5}, "stiff_vibrations_per_cm": [2079, 2119], "bonded_neighbours_Å": {"Ge37": "Ge47 2.43, Ge52 2.44, Ge46 2.50, Ge28 2.50", "Ge46": "Br73 2.36, Br72 2.39, Ge39 2.50, Ge37 2.50"}, "hirshfeld_charges_e": {"Ge37": 0.01, "Ge46": 0.17}, "gap_eV": {"r²SCAN+rVV10": 1.41, "HSE06-D3(BJ)": 1.79}, "band_edges_from_the_vacuum_eV": {"r²SCAN+rVV10": {"highest_filled": -5.21, "lowest_empty": -3.79}, "HSE06-D3(BJ)": {"highest_filled": -5.39, "lowest_empty": -3.6}}, "dipole_e_Å": -0.34}, {"state": "the arriving gas", "is": "a molecule of HBr", "lengths_Å": {"Br75–H76": 1.42}, "stiff_vibrations_per_cm": [2650], "bonded_neighbours_Å": {"Br75": "H76 1.42", "H76": "Br75 1.42"}, "hirshfeld_charges_e": {"Br75": -0.09, "H76": 0.09}, "homo_lumo_gap_eV": {"r²SCAN+rVV10": 6.77, "HSE06-D3(BJ)": 7.31}}, {"state": "the path's start", "is": "a minimum", "energy_eV": -0.27, "lengths_Å": {"Ge46–Br75": 4.95, "Ge37–H76": 4.01, "Br75–H76": 1.44, "Ge46–Ge37": 2.49}, "stiff_vibrations_per_cm": [2103, 2136, 2337], "bonded_neighbours_Å": {"Ge37": "Ge47 2.43, Ge52 2.44, Ge46 2.49, Ge28 2.51", "Ge46": "Br73 2.36, Br72 2.43, Ge37 2.49, Ge39 2.50", "Br75": "H76 1.44", "H76": "Br75 1.44"}, "hirshfeld_charges_e": {"Ge37": 0.01, "Ge46": 0.17, "Br75": -0.08, "H76": 0.04}, "gap_eV": {"r²SCAN+rVV10": 1.39, "HSE06-D3(BJ)": 1.78}, "dipole_e_Å": -0.48}, {"state": "the saddle", "is": "a saddle", "energy_eV": 1.41, "lengths_Å": {"Ge46–Br75": 3.08, "Ge37–H76": 1.88, "Br75–H76": 2.01, "Ge46–Ge37": 3.04}, "angles_deg": {"H76–Br75–Ge46": 34, "Ge37–Ge46–Br75": 73, "Br75–H76–Ge37": 139, "Ge46–Ge37–H76": 34}, "imaginary_wavenumber_per_cm": 764, "stiff_vibrations_per_cm": [2123, 2137], "bonded_neighbours_Å": {"Ge37": "H76 1.88, Ge52 2.43, Ge47 2.44, Ge28 2.52, Ge46 3.04", "Ge46": "H76 1.81, Br72 2.34, Br73 2.35, Ge39 2.53, Ge37 3.04", "Br75": "none", "H76": "Ge46 1.81, Ge37 1.88"}, "hirshfeld_charges_e": {"Ge37": 0.07, "Ge46": 0.23, "Br75": -0.2, "H76": -0.04}, "gap_eV": {"r²SCAN+rVV10": 0.64, "HSE06-D3(BJ)": 0.98}, "dipole_e_Å": -0.63}, {"state": "the path's end", "is": "a minimum", "energy_eV": -0.13, "lengths_Å": {"Ge46–Br75": 2.36, "Ge37–H76": 1.53, "Br75–H76": 2.98, "Ge46–Ge37": 3.99}, "stiff_vibrations_per_cm": [2071, 2100, 2109], "bonded_neighbours_Å": {"Ge37": "H76 1.53, Ge52 2.41, Ge47 2.42, Ge28 2.42", "Ge46": "Br73 2.35, Br72 2.35, Br75 2.36, Ge39 2.70", "Br75": "Ge46 2.36", "H76": "Ge37 1.53"}, "hirshfeld_charges_e": {"Ge37": 0.04, "Ge46": 0.24, "Br75": -0.07, "H76": -0.08}, "gap_eV": {"r²SCAN+rVV10": 0.83, "HSE06-D3(BJ)": 1.2}, "dipole_e_Å": -0.48}]}, "structures": {"about": "Positions in Å of the reacting groups and the atoms that hold them, with the vacuum along +z. The minima and saddles are r²SCAN+rVV10's. The slab is periodic in its plane, so two bonded atoms may be printed a cell apart.", "the path's start": "Ge28 2.03 8.05 11.73; Ge37 1.87 8.08 14.23; Ge39 3.94 4.52 14.22; Ge46 3.40 6.58 15.52; Ge47 1.97 10.41 14.92; Ge52 -0.18 6.91 14.85; Br72 2.03 5.77 17.35; Br73 4.95 7.51 17.03; Br75 0.35 8.96 18.61; H76 1.08 7.80 18.15", "the saddle": "Ge28 2.05 8.07 11.73; Ge37 1.89 8.14 14.24; Ge39 3.91 4.45 14.18; Ge46 3.64 6.28 15.90; Ge47 1.88 10.49 14.91; Ge52 -0.09 6.89 14.88; Br72 2.05 5.72 17.53; Br73 5.59 6.06 17.19; Br75 3.78 9.05 17.22; H76 3.14 8.00 15.64", "the path's end": "Ge28 1.97 8.10 11.59; Ge37 1.88 8.07 14.01; Ge39 4.01 4.47 14.37; Ge46 3.99 5.94 16.63; Ge47 1.99 10.34 14.83; Ge52 -0.06 6.89 14.85; Br72 2.11 5.40 17.93; Br73 5.79 5.31 18.00; Br75 4.06 8.26 17.04; H76 3.10 7.24 14.41"}, "run_times": ["search for the lowest product with the learned potential PET-MAD and D3(BJ), 2 runs (74 to 76 atoms): 158 to 161 s each on 16 vCPUs (AMD EPYC).", "relaxations with the learned potential PET-MAD and D3(BJ) (74 atoms): 85 s on 8 vCPUs (Intel Xeon).", "search for the step's paths with the learned potential PET-MAD and D3(BJ) (76 atoms): 3,499 s on 16 vCPUs (AMD EPYC).", "starts for a second search with the learned potential PET-MAD and D3(BJ) (76 atoms): 212 s on 8 vCPUs (Intel Xeon).", "searches for saddles and their ends with a learned potential, and not DFT (76 atoms): 20 s on one shared H100.", "single points on a second search's paths with the learned potential PET-MAD and D3(BJ) (76 atoms): 40 s on 4 vCPUs (Intel Xeon).", "first guesses at the step's saddles with the learned potential PET-MAD and D3(BJ) (76 atoms): 137 s on 16 vCPUs (Intel Xeon).", "relaxations with a learned potential, and not DFT (76 atoms): 49 s on one shared H100.", "checks of the proposed structures with the learned potential PET-MAD and D3(BJ) (76 atoms): 18 s on 8 vCPUs (AMD EPYC).", "single points of a molecule or a capped cluster in HSE06-D3(BJ), ωB97M-V, r²SCAN+rVV10, in a triple-zeta basis, in PySCF, 4 runs (20 to 22 atoms): 160 to 299 s each on 16 vCPUs (AMD EPYC).", "single points of a molecule or a capped cluster in HSE06-D3(BJ), ωB97M-V, r²SCAN+rVV10, in a triple-zeta basis, in PySCF (2 atoms): 10 s on 8 vCPUs (AMD EPYC)."]}